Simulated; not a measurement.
{"series": "A molecule breaks one of its bonds on a bare surface (the surface: bare Pt(111))", "what_changes": "the etchant", "about": "These values are gathered from the members' own records, and the series may have further members that aren't given here. A pair of members is compared in the methods that have both. The methods disagree on it if two put it in opposite orders, each by more than any stated margin, and it's otherwise too close to tell if one is within that margin. Signs are counted likewise. A percentage is null where the mean size is within the margin. Agreement between methods doesn't show that they're right.", "quantities": [{"quantity": "the barrier from the lowest earlier minimum on the surface to the saddle, in eV", "methods_and_checks": ["Plane-wave PAW DFT on slabs in the DFT code, with no zero-point terms. A learned potential proposed the structures, r²SCAN+rVV10 converged them, and any other method is a single point on those. This sort of step hasn't been checked against measurements. Where 17 saddles from the same search were set against experiments, mostly for small molecules on silicon and metals, r²SCAN+rVV10's energy from the gas was off by 0.38 eV on average (70% of their mean size), and too low in 16. In a related check of 14 measured bonds of H, O, Cl and I atoms to metals, r²SCAN+rVV10 overbound by a mean 12% (28% in the four with a halogen), where RPBE erred by 5%. RPBE has no dispersion term, so can put a state that dispersion binds, as it does a large adsorbed molecule, far too high. The methods' agreement is therefore also counted without it."], "members": [{"member": "CCl₄", "note": "Its own record lists a doubt. Its path leads to CCl₃ (near the surface, with no covalent bond to it) + Cl (on 1 Pt), in a form 1.91 eV above the lowest product found in r²SCAN+rVV10. The barrier to that one wasn't calculated.", "r²SCAN+rVV10": 0.25, "rev-vdW-DF2": 0.25, "RPBE": 0.25}, {"member": "CF₄", "note": "Its own record lists a doubt.", "r²SCAN+rVV10": 2.56, "rev-vdW-DF2": 2.52, "RPBE": 2.63}, {"member": "CHF₃", "note": "Its own record lists a doubt.", "r²SCAN+rVV10": 2.18, "rev-vdW-DF2": 2.12, "RPBE": 2.42}, {"member": "CH₃Cl", "note": "Its own record lists a doubt.", "r²SCAN+rVV10": 1.27, "rev-vdW-DF2": 1.24, "RPBE": 1.44}, {"member": "CH₃F", "note": "Its own record lists a doubt.", "r²SCAN+rVV10": 1.8, "rev-vdW-DF2": 1.76, "RPBE": 2.05}, {"member": "ClF₃", "note": "A path with no barrier was found."}, {"member": "Cl₂", "note": "A path with no barrier was found."}, {"member": "HBr", "note": "A path with no barrier was found."}, {"member": "HCl", "note": "A path with no barrier was found."}, {"member": "HF", "note": "Its own record lists a doubt.", "r²SCAN+rVV10": 0.74, "rev-vdW-DF2": 0.78, "RPBE": 0.98}, {"member": "NF₃", "note": "Its own record lists a doubt.", "r²SCAN+rVV10": 0.26, "rev-vdW-DF2": 0.19, "RPBE": 0.33}, {"member": "SF₆", "note": "Its own record lists a doubt.", "r²SCAN+rVV10": 1.24, "rev-vdW-DF2": 0.88, "RPBE": 1.17}, {"member": "XeF₂", "note": "Its own record lists a doubt.", "r²SCAN+rVV10": 0.05, "rev-vdW-DF2": 0.03, "RPBE": 0.12}], "agreement": {"margin": 0.03, "all methods but RPBE": {"on_each_member's_sign": {"agree": 8, "disagree": 0, "too_close_to_tell": 1}, "on_each_pair's_order": {"agree": 34, "disagree": 0, "too_close_to_tell": 2}}, "all methods": {"on_each_member's_sign": {"agree": 8, "disagree": 0, "too_close_to_tell": 1}, "on_each_pair's_order": {"agree": 34, "disagree": 1, "too_close_to_tell": 1}}, "rev-vdW-DF2 against r²SCAN+rVV10": {"on_each_member's_sign": {"agree": 8, "disagree": 0, "too_close_to_tell": 1}, "on_each_pair's_order": {"agree": 34, "disagree": 0, "too_close_to_tell": 2}, "mean_difference": -0.0644, "mean_absolute_difference_as_percent_of_the_mean_size": 6.4, "mean_absolute_difference_in_changes_between_members_as_percent_of_their_mean_size": 9.8}, "RPBE against r²SCAN+rVV10": {"on_each_member's_sign": {"agree": 9, "disagree": 0}, "on_each_pair's_order": {"agree": 34, "disagree": 0, "too_close_to_tell": 2}, "mean_difference": 0.116, "mean_absolute_difference_as_percent_of_the_mean_size": 11.4, "mean_absolute_difference_in_changes_between_members_as_percent_of_their_mean_size": 12.6}}}, {"quantity": "the largest rise on the whole way from the reactants to the products, any desorption included, in eV", "methods_and_checks": ["Plane-wave PAW DFT on slabs in the DFT code, with no zero-point terms. A learned potential proposed the structures, r²SCAN+rVV10 converged them, and any other method is a single point on those. This sort of step hasn't been checked against measurements. Where 17 saddles from the same search were set against experiments, mostly for small molecules on silicon and metals, r²SCAN+rVV10's energy from the gas was off by 0.38 eV on average (70% of their mean size), and too low in 16. In a related check of 14 measured bonds of H, O, Cl and I atoms to metals, r²SCAN+rVV10 overbound by a mean 12% (28% in the four with a halogen), where RPBE erred by 5%. RPBE has no dispersion term, so can put a state that dispersion binds, as it does a large adsorbed molecule, far too high. The methods' agreement is therefore also counted without it."], "members": [{"member": "CCl₄", "note": "Its own record lists a doubt. Its path leads to CCl₃ (near the surface, with no covalent bond to it) + Cl (on 1 Pt), in a form 1.91 eV above the lowest product found in r²SCAN+rVV10. The barrier to that one wasn't calculated.", "r²SCAN+rVV10": 0.25, "rev-vdW-DF2": 0.3, "RPBE": 0.87}, {"member": "CF₄", "note": "Its own record lists a doubt.", "r²SCAN+rVV10": 2.56, "rev-vdW-DF2": 2.52, "RPBE": 2.82}, {"member": "CHF₃", "note": "Its own record lists a doubt.", "r²SCAN+rVV10": 2.18, "rev-vdW-DF2": 2.12, "RPBE": 2.61}, {"member": "CH₃Cl", "note": "Its own record lists a doubt.", "r²SCAN+rVV10": 1.27, "rev-vdW-DF2": 1.24, "RPBE": 1.65}, {"member": "CH₃F", "note": "Its own record lists a doubt.", "r²SCAN+rVV10": 1.8, "rev-vdW-DF2": 1.76, "RPBE": 2.23}, {"member": "ClF₃", "note": "No saddle was found. Its own record lists a doubt.", "r²SCAN+rVV10": 0.0}, {"member": "Cl₂", "note": "No saddle was found. Its own record lists a doubt.", "r²SCAN+rVV10": 0.0}, {"member": "HBr", "note": "No saddle was found. Its own record lists a doubt.", "r²SCAN+rVV10": 0.0}, {"member": "HCl", "note": "No saddle was found. Its own record lists a doubt.", "r²SCAN+rVV10": 0.0}, {"member": "HF", "note": "Its own record lists a doubt.", "r²SCAN+rVV10": 0.74, "rev-vdW-DF2": 0.78, "RPBE": 1.02}, {"member": "NF₃", "note": "Its own record lists a doubt.", "r²SCAN+rVV10": 0.26, "rev-vdW-DF2": 0.19, "RPBE": 0.82}, {"member": "SF₆", "note": "Its own record lists a doubt.", "r²SCAN+rVV10": 1.24, "rev-vdW-DF2": 0.88, "RPBE": 1.37}, {"member": "XeF₂", "note": "Its own record lists a doubt.", "r²SCAN+rVV10": 0.05, "rev-vdW-DF2": 0.03, "RPBE": 0.36}], "agreement": {"margin": 0.03, "all methods but RPBE": {"on_each_member's_sign": {"agree": 8, "disagree": 0, "too_close_to_tell": 1}, "on_each_pair's_order": {"agree": 34, "disagree": 0, "too_close_to_tell": 2}}, "all methods": {"on_each_member's_sign": {"agree": 8, "disagree": 0, "too_close_to_tell": 1}, "on_each_pair's_order": {"agree": 34, "disagree": 0, "too_close_to_tell": 2}}, "rev-vdW-DF2 against r²SCAN+rVV10": {"on_each_member's_sign": {"agree": 8, "disagree": 0, "too_close_to_tell": 1}, "on_each_pair's_order": {"agree": 34, "disagree": 0, "too_close_to_tell": 2}, "mean_difference": -0.0589, "mean_absolute_difference_as_percent_of_the_mean_size": 6.9, "mean_absolute_difference_in_changes_between_members_as_percent_of_their_mean_size": 10.6}, "RPBE against r²SCAN+rVV10": {"on_each_member's_sign": {"agree": 9, "disagree": 0}, "on_each_pair's_order": {"agree": 34, "disagree": 0, "too_close_to_tell": 2}, "mean_difference": 0.378, "mean_absolute_difference_as_percent_of_the_mean_size": 32.9, "mean_absolute_difference_in_changes_between_members_as_percent_of_their_mean_size": 16.9}}}, {"quantity": "the saddle's energy from the gas, in eV", "methods_and_checks": ["Plane-wave PAW DFT on slabs in the DFT code, with no zero-point terms. A learned potential proposed the structures, r²SCAN+rVV10 converged them, and any other method is a single point on those. This sort of step hasn't been checked against measurements. Where 17 saddles from the same search were set against experiments, mostly for small molecules on silicon and metals, r²SCAN+rVV10's energy from the gas was off by 0.38 eV on average (70% of their mean size), and too low in 16. In a related check of 14 measured bonds of H, O, Cl and I atoms to metals, r²SCAN+rVV10 overbound by a mean 12% (28% in the four with a halogen), where RPBE erred by 5%. RPBE has no dispersion term, so can put a state that dispersion binds, as it does a large adsorbed molecule, far too high. The methods' agreement is therefore also counted without it."], "members": [{"member": "CCl₄", "note": "Its own record lists a doubt. Its path leads to CCl₃ (near the surface, with no covalent bond to it) + Cl (on 1 Pt), in a form 1.91 eV above the lowest product found in r²SCAN+rVV10. The barrier to that one wasn't calculated.", "r²SCAN+rVV10": -0.52, "rev-vdW-DF2": -0.28, "RPBE": 0.87}, {"member": "CF₄", "note": "Its own record lists a doubt.", "r²SCAN+rVV10": 2.29, "rev-vdW-DF2": 2.37, "RPBE": 2.82}, {"member": "CHF₃", "note": "Its own record lists a doubt.", "r²SCAN+rVV10": 1.88, "rev-vdW-DF2": 1.94, "RPBE": 2.61}, {"member": "CH₃Cl", "note": "Its own record lists a doubt.", "r²SCAN+rVV10": 0.63, "rev-vdW-DF2": 0.76, "RPBE": 1.65}, {"member": "CH₃F", "note": "Its own record lists a doubt.", "r²SCAN+rVV10": 1.49, "rev-vdW-DF2": 1.57, "RPBE": 2.23}, {"member": "ClF₃", "note": "A path with no barrier was found."}, {"member": "Cl₂", "note": "A path with no barrier was found."}, {"member": "HBr", "note": "A path with no barrier was found."}, {"member": "HCl", "note": "A path with no barrier was found."}, {"member": "HF", "note": "Its own record lists a doubt.", "r²SCAN+rVV10": 0.5, "rev-vdW-DF2": 0.63, "RPBE": 1.02}, {"member": "NF₃", "note": "Its own record lists a doubt.", "r²SCAN+rVV10": -0.07, "rev-vdW-DF2": 0.06, "RPBE": 0.82}, {"member": "SF₆", "note": "Its own record lists a doubt.", "r²SCAN+rVV10": 0.92, "rev-vdW-DF2": 0.69, "RPBE": 1.37}, {"member": "XeF₂", "note": "Its own record lists a doubt.", "r²SCAN+rVV10": -0.45, "rev-vdW-DF2": -0.3, "RPBE": 0.36}], "agreement": {"margin": 0.03, "all methods but RPBE": {"on_each_member's_sign": {"agree": 8, "disagree": 1}, "on_each_pair's_order": {"agree": 34, "disagree": 1, "too_close_to_tell": 1}}, "all methods": {"on_each_member's_sign": {"agree": 6, "disagree": 3}, "on_each_pair's_order": {"agree": 33, "disagree": 3}}, "rev-vdW-DF2 against r²SCAN+rVV10": {"on_each_member's_sign": {"agree": 8, "disagree": 1}, "on_each_pair's_order": {"agree": 34, "disagree": 1, "too_close_to_tell": 1}, "mean_difference": 0.0856, "mean_absolute_difference_as_percent_of_the_mean_size": 14.1, "mean_absolute_difference_in_changes_between_members_as_percent_of_their_mean_size": 10.6}, "RPBE against r²SCAN+rVV10": {"on_each_member's_sign": {"agree": 6, "disagree": 3}, "on_each_pair's_order": {"agree": 33, "disagree": 3}, "mean_difference": 0.787, "mean_absolute_difference_as_percent_of_the_mean_size": 80.9, "mean_absolute_difference_in_changes_between_members_as_percent_of_their_mean_size": 27.8}}}, {"quantity": "the adsorption energy, in eV", "methods_and_checks": ["Plane-wave PAW DFT on slabs in the DFT code, with no zero-point terms. A learned potential proposed the structures, r²SCAN+rVV10 converged them, and any other method is a single point on those. This sort of step hasn't been checked against measurements. Where 17 saddles from the same search were set against experiments, mostly for small molecules on silicon and metals, r²SCAN+rVV10's energy from the gas was off by 0.38 eV on average (70% of their mean size), and too low in 16. In a related check of 14 measured bonds of H, O, Cl and I atoms to metals, r²SCAN+rVV10 overbound by a mean 12% (28% in the four with a halogen), where RPBE erred by 5%. RPBE has no dispersion term, so can put a state that dispersion binds, as it does a large adsorbed molecule, far too high. The methods' agreement is therefore also counted without it."], "members": [{"member": "CCl₄", "note": "Its own record lists a doubt.", "r²SCAN+rVV10": -0.77, "rev-vdW-DF2": -0.53, "RPBE": 0.62}, {"member": "CF₄", "note": "Its own record lists a doubt.", "r²SCAN+rVV10": -0.27, "rev-vdW-DF2": -0.15, "RPBE": 0.18}, {"member": "CHF₃", "note": "Its own record lists a doubt.", "r²SCAN+rVV10": -0.3, "rev-vdW-DF2": -0.18, "RPBE": 0.19}, {"member": "CH₃Cl", "note": "Its own record lists a doubt.", "r²SCAN+rVV10": -0.63, "rev-vdW-DF2": -0.47, "RPBE": 0.21}, {"member": "CH₃F", "note": "Its own record lists a doubt.", "r²SCAN+rVV10": -0.31, "rev-vdW-DF2": -0.2, "RPBE": 0.18}, {"member": "HCl", "note": "Its own record lists a doubt.", "r²SCAN+rVV10": -0.35, "rev-vdW-DF2": -0.25, "RPBE": 0.19}, {"member": "HF", "note": "Its own record lists a doubt.", "r²SCAN+rVV10": -0.24, "rev-vdW-DF2": -0.15, "RPBE": 0.05}, {"member": "NF₃", "note": "Its own record lists a doubt.", "r²SCAN+rVV10": -0.34, "rev-vdW-DF2": -0.13, "RPBE": 0.49}, {"member": "SF₆", "note": "Its own record lists a doubt.", "r²SCAN+rVV10": -0.32, "rev-vdW-DF2": -0.19, "RPBE": 0.2}, {"member": "XeF₂", "note": "Its own record lists a doubt.", "r²SCAN+rVV10": -0.5, "rev-vdW-DF2": -0.34, "RPBE": 0.24}], "agreement": {"margin": 0.03, "all methods but RPBE": {"on_each_member's_sign": {"agree": 10, "disagree": 0}, "on_each_pair's_order": {"agree": 32, "disagree": 1, "too_close_to_tell": 12}}, "all methods": {"on_each_member's_sign": {"agree": 0, "disagree": 10}, "on_each_pair's_order": {"agree": 2, "disagree": 23, "too_close_to_tell": 20}}, "rev-vdW-DF2 against r²SCAN+rVV10": {"on_each_member's_sign": {"agree": 10, "disagree": 0}, "on_each_pair's_order": {"agree": 32, "disagree": 1, "too_close_to_tell": 12}, "mean_difference": 0.144, "mean_absolute_difference_as_percent_of_the_mean_size": 35.7, "mean_absolute_difference_in_changes_between_members_as_percent_of_their_mean_size": 29.7}, "RPBE against r²SCAN+rVV10": {"on_each_member's_sign": {"agree": 0, "disagree": 10}, "on_each_pair's_order": {"agree": 2, "disagree": 23, "too_close_to_tell": 20}, "mean_difference": 0.658, "mean_absolute_difference_as_percent_of_the_mean_size": 163.3, "mean_absolute_difference_in_changes_between_members_as_percent_of_their_mean_size": 179.1}}}, {"quantity": "the reaction energy, in eV", "methods_and_checks": ["Plane-wave PAW DFT on slabs in the DFT code, with no zero-point terms. A learned potential proposed the structures, r²SCAN+rVV10 converged them, and any other method is a single point on those. This sort of step hasn't been checked against measurements. Where 17 saddles from the same search were set against experiments, mostly for small molecules on silicon and metals, r²SCAN+rVV10's energy from the gas was off by 0.38 eV on average (70% of their mean size), and too low in 16. In a related check of 14 measured bonds of H, O, Cl and I atoms to metals, r²SCAN+rVV10 overbound by a mean 12% (28% in the four with a halogen), where RPBE erred by 5%. RPBE has no dispersion term, so can put a state that dispersion binds, as it does a large adsorbed molecule, far too high. The methods' agreement is therefore also counted without it. A member's note names its product. In a plain one just one of the gas's bonds has parted, no halogen has taken the site of one of the surface's anions, and no two of those have bonded. A product that has reacted further can lie far lower, and so doesn't compare with plain ones."], "members": [{"member": "CCl₄", "note": "Its own record lists a doubt. Its path ends as CCl₃ (near the surface, with no covalent bond to it) + Cl (on 1 Pt). It's to the lowest product found, which is at another bond or site than the path. The path's own is -0.60 eV in r²SCAN+rVV10. The lowest product found with no other bond of the gas parted is CCl₃ (on 2 Pt) + Cl (on 3 Pt). At another site the product's fragments didn't hold, but parted further as DFT relaxed them, for a reaction energy of -2.77 eV in r²SCAN+rVV10.", "r²SCAN+rVV10": -2.5, "rev-vdW-DF2": -1.91, "RPBE": -0.28}, {"member": "CF₄", "note": "Its own record lists a doubt. Its path ends as CF₃ (on 1 Pt) + F (on 1 Pt).", "r²SCAN+rVV10": 0.11, "rev-vdW-DF2": 0.37, "RPBE": 1.1}, {"member": "CHF₃", "note": "Its own record lists a doubt. Its path ends as CHF₂ (on 1 Pt) + F (on 1 Pt). It's to the lowest product found, which is at another bond or site than the path. The path's own is +0.13 eV in r²SCAN+rVV10. The lowest product found with no other bond of the gas parted is another form of CHF₂ (on 1 Pt) + F (on 1 Pt).", "r²SCAN+rVV10": -0.03, "rev-vdW-DF2": 0.21, "RPBE": 0.91}, {"member": "CH₃Cl", "note": "Its own record lists a doubt. Its path ends as CH₃ (on 1 Pt) + Cl (on 3 Pt).", "r²SCAN+rVV10": -1.56, "rev-vdW-DF2": -1.15, "RPBE": -0.2}, {"member": "CH₃F", "note": "Its own record lists a doubt. Its path ends as CH₃ (on 1 Pt) + F (on 1 Pt).", "r²SCAN+rVV10": -0.43, "rev-vdW-DF2": -0.16, "RPBE": 0.45}, {"member": "ClF₃", "note": "Its own record lists a doubt. The value isn't for a plain product, since two of the gas's bonds have parted. Its path ends as ClF (on 1 Pt) + 2 F (each on 1 Pt). DFT also met a lower product, in which more of the gas's bonds have parted, for a reaction energy of -5.59 eV in r²SCAN+rVV10. The lowest product found with just one bond parted gives -1.63 eV in r²SCAN+rVV10, but has a bent ClF₂, and a straight one parted further as DFT relaxed it.", "r²SCAN+rVV10": -3.47, "rev-vdW-DF2": -2.91, "RPBE": -1.96}, {"member": "Cl₂", "note": "Its own record lists a doubt. Its path ends as Cl (on 1 Pt) + Cl (on 3 Pt). It's to the lowest product found, which is at another bond or site than the path. The path's own is -3.09 eV in r²SCAN+rVV10. r²SCAN+rVV10 chose that product, and in RPBE the record's other one is lower. The lowest product found is 2 Cl (each on 3 Pt).", "r²SCAN+rVV10": -3.28, "rev-vdW-DF2": -2.64, "RPBE": -1.5}, {"member": "HBr", "note": "Its own record lists a doubt. Its path ends as Br (on 3 Pt) + H (on 1 Pt).", "r²SCAN+rVV10": -1.81, "rev-vdW-DF2": -1.43, "RPBE": -0.68}, {"member": "HCl", "note": "Its own record lists a doubt. Its path ends as Cl (on 3 Pt) + H (on 1 Pt).", "r²SCAN+rVV10": -1.29, "rev-vdW-DF2": -0.93, "RPBE": -0.19}, {"member": "HF", "note": "Its own record lists a doubt. Its path ends as F (on 1 Pt) + H (on 1 Pt).", "r²SCAN+rVV10": 0.16, "rev-vdW-DF2": 0.38, "RPBE": 0.74}, {"member": "NF₃", "note": "Its own record lists a doubt. Its path ends as F (on 1 Pt) + NF₂ (on 1 Pt).", "r²SCAN+rVV10": -1.6, "rev-vdW-DF2": -1.27, "RPBE": -0.54}, {"member": "SF₆", "note": "Its own record lists a doubt. Its path ends as 3 F (each on 1 Pt) + SF₃ (near the surface, with no covalent bond to it), where the SF₃ is held as a cation, with a Bader charge of +0.7. It's to the lowest product found, which is at another bond or site than the path. The path's own is -0.32 eV in r²SCAN+rVV10. r²SCAN+rVV10 chose that product, and in rev-vdW-DF2 and RPBE the record's other one is lower. The lowest product found with no other bond of the gas parted is F (on 1 Pt) + SF₅ (on 1 Pt).", "r²SCAN+rVV10": -0.35, "rev-vdW-DF2": -0.17, "RPBE": 0.76}, {"member": "XeF₂", "note": "Its own record lists a doubt. Its path ends as F (on 1 Pt) + XeF (on 1 Pt).", "r²SCAN+rVV10": -1.45, "rev-vdW-DF2": -1.11, "RPBE": -0.44}], "agreement": {"margin": 0.03, "all methods but RPBE": {"on_each_member's_sign": {"agree": 12, "disagree": 0, "too_close_to_tell": 1}, "on_each_pair's_order": {"agree": 76, "disagree": 0, "too_close_to_tell": 2}}, "all methods": {"on_each_member's_sign": {"agree": 10, "disagree": 2, "too_close_to_tell": 1}, "on_each_pair's_order": {"agree": 69, "disagree": 6, "too_close_to_tell": 3}}, "rev-vdW-DF2 against r²SCAN+rVV10": {"on_each_member's_sign": {"agree": 12, "disagree": 0, "too_close_to_tell": 1}, "on_each_pair's_order": {"agree": 76, "disagree": 0, "too_close_to_tell": 2}, "mean_difference": 0.368, "mean_absolute_difference_as_percent_of_the_mean_size": 26.5, "mean_absolute_difference_in_changes_between_members_as_percent_of_their_mean_size": 11.9}, "RPBE against r²SCAN+rVV10": {"on_each_member's_sign": {"agree": 10, "disagree": 2, "too_close_to_tell": 1}, "on_each_pair's_order": {"agree": 70, "disagree": 6, "too_close_to_tell": 2}, "mean_difference": 1.21, "mean_absolute_difference_as_percent_of_the_mean_size": 86.9, "mean_absolute_difference_in_changes_between_members_as_percent_of_their_mean_size": 32.4}}}]}